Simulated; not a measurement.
{"formula": "Hg4Te3Se", "space_group": "Pmn2_1", "property": "surface energy and work function", "of": {"face": "(1 1 0)", "termination": "HgTe, with HgTe at 0.46 Å and HgTe at 1.42 Å beneath it as cut"}, "method": {"name": "r²SCAN+rVV10 on a slab", "program": "dft", "known_error": "In our r²SCAN tests, work functions were 0.2 eV too low on average and up to 0.7 (37 faces of 16 crystals), and five elements' mean surface energies within 21% of measurement; compounds' are untested."}, "notes": ["The surface stress is rough: in our test on one face of a metal, it went from 0.8 to 1.9 N/m with the mesh and the thickness.", "The cut breaks 6.7 Hg–Te (2.81 to 2.83 Å) bonds per nm², for the two new faces together.", "The slab is bare and stoichiometric. A learned potential (PET-OMat) chose its cut and starting positions, from which r²SCAN+rVV10 relaxed it. A reconstruction may have been missed, and no other thickness was tried.", "The values leave out spin–orbit coupling."], "caution": "Some of these results are doubtful; see the notes after them.", "values": {"surface_energy_J_per_m2": 0.22, "work_function_eV": null, "tensile_surface_stress_averaged_over_directions_N_per_m": 0.4, "outer_atoms_move_out_from_slab_middle_A": {"Hg": -0.69, "Te": 0.17}}, "structure": {"cell": {"a": 9.084, "b": 7.853, "c": 7.461}, "sites": [["Hg", "2a", 0, 0.1489, 0], ["Hg", "2a", 0, 0.8268, 0.4817], ["Hg", "4b", 0.2422, 0.6688, 0.006], ["Te", "2a", 0, 0.1616, 0.6225], ["Te", "4b", 0.2481, 0.3293, 0.1262], ["Se", "2a", 0, 0.8292, 0.1235]], "relaxed_in": "r²SCAN+rVV10", "starting_structure": "a calculated one from the Alexandria database", "slab": {"atoms": 32, "thickness_A": 11.9, "surface_cell": {"a": 7.46, "b": 12.01, "gamma": 90.0}}}, "ground_state": {"method": "r²SCAN+rVV10", "program": "dft", "energy_above_hull_meV_per_atom": 16, "magnetic_order": "none"}, "notes_on_the_results": {"notes": ["The crystal has next to no gap, but the slab has one of 0.81 eV, and its Fermi level is taken at the middle of that. So its levels are unreliable, and aren't given as values.", "The atoms of so soft a crystal can stay where the learned potential left them, with forces under the limit, so the outer atoms' moves are unsure.", "Another cut of this face gives 0.23 J/m².", "The remaining notes are on the crystal's structure and ground state.", "The ground state's bands, in r²SCAN+rVV10, touch or overlap only slightly, and that functional can close a real gap."]}, "run_times": {"this_property": ["The learned potential PET-OMat, first guess at the structure, which DFT may not use (16 atoms): 8 s on 4 vCPUs (AMD EPYC).", "The learned potential PET-OMat, screening and relaxations of candidate slabs, 3 runs (at most 112 atoms): from 82 s (1 face) to 8.9 min (13 faces) on 16 vCPUs (AMD EPYC), summing to 12 min.", "r²SCAN+rVV10 relaxation in a fixed cell, 5 runs (32 atoms, cell with vacuum, 6 steps): from 54 s (15 k-points) to 2.6 min (25 k-points) on 16 vCPUs (AMD EPYC), summing to 7.4 min.", "r²SCAN+rVV10 single point, 8 runs: from 48 s (16 atoms, 432 k-points) to 1.9 min (32 atoms, 40 k-points, cell with vacuum) on 16 vCPUs (AMD EPYC), summing to 10 min.", "r²SCAN+rVV10 single point with band energies, 5 runs (32 atoms, cell with vacuum): from 90 s (48 k-points, bands at 14 k-points) to 2.0 min (56 k-points, bands at 20 k-points) on 16 vCPUs (AMD EPYC), summing to 8.3 min.", "Together these used 10 vCPU-hours.", "These runs were for 5 cuts of its faces together."]}}